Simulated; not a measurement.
{"formula": "FeTi2O5", "space_group": "C2/c", "property": "electric field gradients and quadrupole couplings", "method": {"name": "r²SCAN+U (U = 2.5 eV on Fe and 1.4 eV on Ti)", "program": "dft", "known_error": "In our tests on 74 crystals, none a known magnet or with a U, 83 quadrupole couplings lay typically 10% from the measured ones, but small ones can be far off, and in four salts with nearly degenerate d orbitals Fe's Mössbauer splittings were mostly 1.6 to 3 times too large."}, "notes": ["The gradients are for atoms at rest. Vzz is the tensor's principal value of largest size. A coupling is the size of eQVzz/h, for the isotope's tabulated quadrupole moment Q (Stone, IAEA, INDC(NDS)-0833, 2021). A site's number counts its element's sites in the structure's order.", "The gradients are those of the magnetic state, whose order, uneven filling of the orbitals or slight distortion can give a site a gradient or an asymmetry that the structure's symmetry forbids. Where it makes a site's atoms differ, the largest is given. An NQR line leaves out the hyperfine field of that order, which would split it.", "The remaining notes are on the crystal's structure and ground state.", "In our tests on oxides, the gap in r²SCAN with a U missed measured ones by 0.5 eV on average, and was about as often too wide as too narrow.", "r²SCAN+U can choose the wrong magnetic order, or give one to a crystal that really has none."], "caution": "Some of these results are doubtful; see the notes after them.", "values": {"sites": {"Fe": {"Vzz_1e21_V_per_m2": 16.7, "asymmetry": 0.36}, "Ti": {"Vzz_1e21_V_per_m2": -1.57, "asymmetry": 0.81, "Vzz_axis": "at 59° to its shortest bond (to O)", "isotope": "49Ti", "quadrupole_coupling_size_MHz": 9.37, "highest_NQR_line_MHz": 1.87}, "O1": {"Vzz_1e21_V_per_m2": -3.35, "asymmetry": 0.23, "isotope": "17O", "quadrupole_coupling_size_MHz": 2.07, "highest_NQR_line_MHz": 0.616}, "O2": {"Vzz_1e21_V_per_m2": 2.54, "asymmetry": 0.77, "isotope": "17O", "quadrupole_coupling_size_MHz": 1.57, "highest_NQR_line_MHz": 0.432}, "O3": {"Vzz_1e21_V_per_m2": -2.76, "asymmetry": 0.19, "isotope": "17O", "quadrupole_coupling_size_MHz": 1.71, "highest_NQR_line_MHz": 0.51}}}, "structure": {"cell": {"a": 10.064, "b": 5.201, "c": 7.047, "beta": 110.59}, "sites": [["Fe", "4a", 0, 0, 0], ["Ti", "8f", 0.1336, 0.4832, 0.2186], ["O", "4e", 0, 0.2128, 0.25], ["O", "8f", 0.0858, 0.362, 0.9426], ["O", "8f", 0.1972, 0.1808, 0.6664]], "relaxed_in": "r²SCAN+U (U = 2.5 eV on Fe and 1.4 eV on Ti)", "starting_structure": "a calculated one from the Open Quantum Materials Database"}, "ground_state": {"method": "r²SCAN+U", "program": "dft", "energy_above_hull_meV_per_atom": 18, "magnetic_order": "antiferromagnetic"}, "notes_on_the_results": {"notes": ["Where the asymmetry is near 1, Vzz's sign and axis say little.", "The remaining notes are on the crystal's structure and ground state.", "Another structure of this formula, one from the Materials Project in space group Cmcm, lies 16 meV per atom below the crystal.", "The electrons with a U may settle in several states, and this is the lowest that a search found in this cell."]}, "run_times": {"this_property": ["r²SCAN+U single point with electric field gradients (32 atoms, 120 k-points, spin-polarised): 61 s on 16 vCPUs (AMD EPYC)."]}}